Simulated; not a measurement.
{"formula": "Cu2AuAl", "space_group": "I4/mmm", "property": "plasma frequency and Fermi velocity", "method": {"name": "r²SCAN", "program": "The DFT code and BoltzTraP2 26.3.1", "known_error": "In our tests on 28 metals, its plasma frequencies missed the measured ones by 13% in the median and were mostly too high, most of all in the magnets Fe and FeSn, at 1.7 and 2.6 times the measured."}, "notes": ["BoltzTraP2 interpolated the bands from 330 irreducible k-points. The sums over the Fermi surface are at 300 K, without spin–orbit coupling. The plasma frequency is Drude's, unscreened. All electrons are taken to have one mean free path λ, which isn't calculated. Correlations that make electrons heavier are left out."], "structure": {"cell": {"a": 3.719, "c": 7.865}, "sites": [["Cu", "4d", 0, 0.5, 0.25], ["Au", "2a", 0, 0, 0], ["Al", "2b", 0, 0, 0.5]], "relaxed_in": "r²SCAN", "starting_structure": "a calculated one from the Alexandria database"}, "values": {"plasma_frequency_eV": 7.41, "rms_fermi_velocity_1e5_m_per_s": 10.4, "resistivity_times_mean_free_path_1e-16_ohm_m2": 9.81, "lowest_plasma_frequency_eV": 6.26, "highest_plasma_frequency_eV": 7.93, "resistivity_times_mean_free_path_along_best_axis_1e-16_ohm_m2": 8.99, "resistivity_times_mean_free_path_along_worst_axis_1e-16_ohm_m2": 12.0}, "ground_state": {"method": "r²SCAN", "program": "dft", "energy_above_hull_meV_per_atom": 0, "magnetic_order": "none"}, "notes_on_the_results": {"notes": ["The plasma frequency is 7.93 eV in the ab plane and 6.26 along c, with a root mean square of 7.41. On their own k-mesh, these sums have 0.26 states per eV and atom at the Fermi level.", "The resistivity times λ is 8.99 × 10⁻¹⁶ Ω m² in the ab plane and 12.0 along c, with a harmonic mean of 9.81."]}, "run_times": {"this_property": ["r²SCAN single point with band energies, 3 runs (4 atoms, 864 k-points): from 9 s (bands at 153 k-points) to 11 s (bands at 330 k-points) on 4 vCPUs (AMD EPYC), summing to 30 s.", "BoltzTraP2, band interpolation and Boltzmann transport, 2 runs (4 atoms, 3 bands): 7 s (153 irreducible k-points) and 7 s (330 irreducible k-points) on 4 vCPUs (AMD EPYC).", "Together these used 2.9 vCPU-minutes."]}}